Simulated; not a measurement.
{"formula": "C10H14MnN4O8", "space_group": "P-1", "property": "magnetic ordering temperature, exchange couplings and magnons", "method": {"name": "r²SCAN+rVV10 fit to collinear orders' energies, with a classical Monte Carlo", "program": "The DFT code and UppASD 6.0.2", "known_error": "On insulators in our tests, it came within a quarter of the measured ordering temperature for 8 of 17, and was mostly too high."}, "notes": ["These values belong to the calculated collinear order, which may well not be the real one, and another order would have others.", "The couplings are from the energies of collinear orders, with the relaxed crystal held. 14 runs were made, in cells of up to 74 atoms. The k-meshes have 30 to 36 points.", "The model leaves out anisotropy, which can hold a collinear order against a small gain.", "The Curie–Weiss temperature is much rougher than an ordering temperature, and can have the wrong sign where couplings compete.", "A coupling's neighbours are the number of such pairs that an atom of its first site has, on average.", "With the same couplings, quantum spins S would have mean-field and Curie–Weiss temperatures (S + 1)/S times as large as these classical ones.", "For Cr, Mn, Fe and Ni, r²SCAN's couplings are about 1.2 to 2.2 times too strong (judging by Alaei et al., arXiv:2504.15764). Classical spins order too low, which partly hides that in the temperature.", "The remaining notes are on the crystal's structure and ground state.", "Without a U, the gap in r²SCAN+rVV10 of a compound with moments on an open d shell can be several times too narrow.", "r²SCAN+rVV10 can choose the wrong magnetic order, or give one to a crystal that really has none."], "caution": "Some of these results are doubtful; see the notes after them.", "structure": {"cell": {"a": 5.195, "b": 7.111, "c": 9.653, "alpha": 81.31, "beta": 91.03, "gamma": 73.63}, "sites": [["Mn", "1a", 0, 0, 0], ["C", "2i", 0.1079, 0.1717, 0.7178], ["C", "2i", 0.1625, 0.6894, 0.2584], ["C", "2i", 0.2906, 0.5173, 0.3516], ["C", "2i", 0.3604, 0.5271, 0.8061], ["C", "2i", 0.4634, 0.5953, 0.6825], ["O", "2i", 0.1812, 0.205, 0.0877], ["O", "2i", 0.2108, 0.2119, 0.6047], ["O", "2i", 0.2123, 0.0287, 0.8145], ["O", "2i", 0.2663, 0.0343, 0.3627], ["N", "2i", 0.2714, 0.7445, 0.1408], ["N", "2i", 0.4909, 0.3608, 0.8915], ["H", "2i", 0.1683, 0.6071, 0.8405], ["H", "2i", 0.1982, 0.4738, 0.446], ["H", "2i", 0.2312, 0.1, 0.4446], ["H", "2i", 0.2505, 0.1517, 0.1856], ["H", "2i", 0.319, 0.249, 0.034], ["H", "2i", 0.3513, 0.7327, 0.6167], ["H", "2i", 0.4534, 0.9499, 0.3769]], "relaxed_in": "r²SCAN+rVV10", "starting_structure": "a measured one from the Crystallography Open Database"}, "values": {"curie_temperature_K": null, "mean_field_temperature_K": null, "curie_weiss_temperature_K": -0.6, "model_keeps_the_order": false, "magnon_bandwidth_meV": null, "mean_spins_with_what_they_induce_μB": {"Mn": 5.0}, "chief_couplings": [{"pair": "Mn–Mn", "distance_Å": 5.2, "neighbours": 2, "J_meV": -0.04}, {"pair": "Mn–Mn", "distance_Å": 7.11, "neighbours": 2, "J_meV": -0.02}, {"pair": "Mn–Mn", "distance_Å": 7.53, "neighbours": 2, "J_meV": -0.02}]}, "ground_state": {"method": "r²SCAN+rVV10", "program": "dft", "energy_above_hull_meV_per_atom": 215, "magnetic_order": "ferromagnetic", "kind_of_order_is_decided_in_this_method": false}, "notes_on_the_results": {"notes": ["They are fitted to E = −Σ J e·e over pairs of unit vectors, so a positive J favours parallel spins. There are 4 couplings, out to 9.7 Å, which take in those of longer bonds. Of the couplings, 1 is too small to tell from none, and taken as none. The fit misses the energies by 0.01 meV per spin, where those energies span 0.13 meV per spin. One of the orders lies 0.12 meV per spin below the calculated order.", "All of one atom's couplings add up to: Mn −0.16 meV.", "Cooled in UppASD, the model ends in a spiral or canted state, 0.12 meV per spin below this order. In that state the Mn–Mn pairs at 5.20 Å that are parallel in this order have a mean cosine of −0.94, and the Mn–Mn pairs at 7.53 Å that are parallel in this order have a mean cosine of −0.70.", "In a classical Monte Carlo (UppASD) the cooled state orders at 0.06 K, against 0.36 K in mean field. Since that state isn't the collinear order that was calculated, neither of its temperatures is given as a value. In one direction its order has next to no stiffness, since its layers or chains are hardly coupled or since couplings cancel, and a lone layer or chain of such spins never quite orders. So the Monte Carlo's figure is only an estimate: the temperature at which the order spreads across the finite sample that was simulated, or across one of its layers. Whether and where the real crystal orders would depend on its anisotropy and on quantum fluctuations, which are left out.", "The remaining notes are on the crystal's structure and ground state.", "Its volume ends 5% smaller than in the measured structure from which it began. The calculation leaves out thermal and zero-point expansion.", "The magnetic order is undecided, since the lowest states are too close to rank with confidence.", "The gap depends on the order: in r²SCAN+rVV10 and on the same k-points, another state, with opposed spins and no net moment, has a gap that is 0.07 eV wider."]}, "run_times": {"this_property": ["r²SCAN+rVV10 single point, 14 runs (74 atoms, spin-polarised): from 29 s to 75 s (both of those: 30 k-points) on 16 vCPUs (Intel Xeon), summing to 10 min.", "UppASD, classical Heisenberg Monte Carlo temperature scan with the model's ground state (1 spin and 3 couplings per cell, supercells of some thousands of spins): 44 s on 16 vCPUs (Intel Xeon).", "Together these used 2.9 vCPU-hours."]}}